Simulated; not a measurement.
{"formula": "K2SiCl6", "space_group": "Fm-3m", "property": "refractive index and optical absorption", "method": {"name": "r²SCAN+rVV10 by independent particles, moved to HSE06's gap, without excitons, local fields, phonons or spin–orbit coupling", "program": "dft", "known_error": "In our tests on 54 crystals with direct gaps over 1.2 eV, it missed the refractive index measured below the gap by 3% on average, while Abbe numbers were about a quarter too high, and absorption near the edge was often only half the measured."}, "notes": ["The onsets rest on HSE06's gap, which is too narrow in such halides, and leave out excitons, which lower a real edge and so take back part of that error. In our tests on five, that gap lay from 1.5 eV under the measured edge of absorption to 0.3 above it.", "The remaining notes are on the crystal's structure and ground state.", "The gap of a halide in r²SCAN+rVV10 is typically 25 to 35% too narrow, by our tests."], "structure": {"cell": {"a": 9.534}, "sites": [["K", "8c", 0.25, 0.25, 0.25], ["Si", "4a", 0, 0, 0], ["Cl", "24e", 0.2328, 0, 0]], "relaxed_in": "r²SCAN+rVV10", "starting_structure": "a calculated one from the Alexandria database"}, "values": {"refractive_index_at_long_wavelengths": 1.73, "electronic_permittivity": 2.99, "refractive_index_at_589_nm": 1.75, "abbe_number": 49, "onset_of_direct_absorption_at_1_per_μm_eV": 5.03, "onset_above_band_gap_eV": 0.73, "onset_of_direct_absorption_at_10_per_μm_eV": 8.03, "direct_absorption_at_589_nm_per_μm": 0, "efficiency_of_an_ideal_solar_cell_0.5_μm_thick_by_direct_absorption_percent": 0.0}, "ground_state": {"method": "r²SCAN+rVV10", "program": "dft", "energy_above_hull_meV_per_atom": 24, "magnetic_order": "none"}, "notes_on_the_results": {"notes": ["Every transition is moved up by 0.89 eV, which makes the least direct gap 4.30 eV, as in HSE06. That is also its band gap.", "The transition across r²SCAN+rVV10's least direct gap, at Γ, is forbidden or nearly so: its Kane energy 2|p|²/m is under 0.01 eV. The first transition at that point whose mean Kane energy is 1 eV or more lies 0.70 eV higher.", "Direct absorption that is under 1 per μm, but can still matter in a thick piece, begins at the least direct gap of 4.30 eV.", "Up to 11 eV, the mean ε₂, smoothed by 0.1 eV, has peaks of 0.51 at 6.1 eV and 7.3 at 9.6 eV."]}, "run_times": {"this_property": ["HSE06 single point with band energies (9 atoms, 3×3×3 k-mesh, bands at 3 k-points): 9 s on 16 vCPUs (Intel Xeon).", "r²SCAN+rVV10 single point with independent-particle optics (9 atoms, 5×5×5 k-mesh, 73 bands, k·p interpolation between the k-points): 28 s on 4 vCPUs (Intel Xeon).", "r²SCAN+rVV10 single point with independent-particle optics (9 atoms, 5×5×5 k-mesh, 1 k-point for the optics, 19 empty bands): 17 s on 4 vCPUs (Intel Xeon).", "Together these used 5.4 vCPU-minutes."]}}